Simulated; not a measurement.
{"formula": "TaBr2Cl2", "space_group": "Immm", "property": "effective masses", "method": {"name": "r²SCAN+rVV10 without spin–orbit coupling or phonons, as the bare bands' conductivity masses, averaged over each edge's carriers at 300 K", "program": "The DFT code and BoltzTraP2 26.3.1", "known_error": "We have no test on bands as narrow as its holes', whose masses depend strongly on the functional, and whose real carriers often hop as small polarons, while in our tests the electrons' masses of 12 semiconductors were 8% off HSE06's."}, "notes": ["A carrier's mass is the harmonic mean over directions.", "The distance to the next band is the least at one k-point, among the states within 0.1 eV of the edge.", "Spin–orbit coupling on its heavy atoms can change the masses markedly.", "Values are capped at 50 mₑ. A heavier mass is only rough, and the interpolation's noise can make it far too light.", "Coordinates of k are in the reciprocal axes of the conventional cell.", "The remaining notes are on the crystal's structure and ground state.", "The gap of a halide in r²SCAN+rVV10 is typically 25 to 35% too narrow, by our tests."], "structure": {"cell": {"a": 7.018, "b": 8.089, "c": 9.356}, "sites": [["Ta", "4e", 0.2145, 0, 0], ["Br", "4i", 0, 0, 0.2214], ["Br", "4j", 0.5, 0, 0.1905], ["Cl", "8n", 0.2404, 0.2844, 0]], "relaxed_in": "r²SCAN+rVV10", "starting_structure": "a calculated one from the Alexandria database"}, "values": {"electron_mass_mₑ": 2.7, "electron_masses_by_direction_mₑ": {"along c": 1.9, "along a": 2.8, "along b": 4.1}, "electron_density_of_states_mass_mₑ": 3.4, "effective_density_of_conduction_states_at_300_K_per_cm3": 1.5e+20, "conduction_bottom_at": "Γ", "distance_to_the_next_conduction_band_eV": 0.38, "hole_mass_mₑ": 25, "hole_masses_by_direction_mₑ": {"along a": 10, "along c": "over 50", "along b": "over 50"}, "hole_density_of_states_mass_mₑ": 25, "effective_density_of_valence_states_at_300_K_per_cm3": 3.2e+21, "valence_top_at": "near k = (0.11, 0.06, 0.5)", "distance_to_the_next_valence_band_eV": 1.04}, "ground_state": {"method": "r²SCAN+rVV10", "program": "dft", "energy_above_hull_meV_per_atom": 0, "magnetic_order": "none"}, "notes_on_the_results": {"notes": ["Holes, whose edge lies at a point near k = (0.11, 0.06, 0.5): 10.1 mₑ along a, 72 along c and 150 along b, with a harmonic mean of 25.1. Their density-of-states mass, with all bands and valleys, is 25.4 mₑ. At the edge's own wavevector, the next band lies 1.38 eV lower. Among the states within 0.1 eV of the edge, that vertical distance falls to about 1.04 eV."]}, "run_times": {"this_property": ["r²SCAN+rVV10 single point with band energies, 2 runs (10 atoms, 45 k-points): 4 s (bands at 2 k-points) and 13 s (bands at 46 k-points) on 4 vCPUs.", "r²SCAN+rVV10 single point with band energies, 4 runs (10 atoms, 45 k-points): from 5 s (bands at 135 k-points) to 9 s (bands at 320 k-points) on 16 vCPUs (AMD EPYC), summing to 28 s.", "BoltzTraP2, band interpolation and Boltzmann transport (10 atoms, 3 bands, 376 irreducible k-points): 3 s on 4 vCPUs (Intel Xeon).", "Together these used 8.8 vCPU-minutes."]}}